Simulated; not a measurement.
{"formula": "BiHgN", "space_group": "P-1", "property": "surface energy and work function", "of": {"face": "(0 0 1)", "terminations": ["N, with Hg at 0.29 Å beneath it as cut", "Bi, with Bi at 0.57 Å and N at 2.62 Å beneath it as cut"]}, "method": {"name": "r²SCAN+rVV10 on a slab", "program": "dft"}, "notes": ["The slab's two sides differ, so its energy and stress are their means, and any pair of numbers is in the order of the terminations.", "The slab is bare and stoichiometric. A learned potential (PET-OMat) chose its cut and starting positions, from which r²SCAN+rVV10 relaxed it, with its middle held.", "The values leave out spin–orbit coupling."], "caution": "Some of these results are doubtful; see the notes after them.", "structure": {"cell": {"a": 3.345, "b": 9.539, "c": 11.54, "alpha": 80.81, "beta": 92.31, "gamma": 84.49}, "sites": [["Bi", "2i", -0.2078, 0.3354, 0.2781], ["Bi", "2i", 0.3312, 0.3454, 0.7722], ["Hg", "2i", 0.1153, 0.3407, 0.5223], ["Hg", "2i", 0.247, 0.3544, 0.035], ["N", "2i", 0.0224, 0.9971, 0.0477], ["N", "2i", 0.4781, 0.0031, 0.4523]], "relaxed_in": "r²SCAN+rVV10", "starting_structure": "a calculated one from the Alexandria database", "slab": {"atoms": 24, "thickness_A": 22.7, "surface_cell": {"a": 3.35, "b": 9.54, "gamma": 95.5}}}, "values": {"mean_surface_energy_J_per_m2": null, "work_function_eV": null}, "ground_state": {"method": "r²SCAN+rVV10", "program": "dft", "energy_above_hull_meV_per_atom": 128, "magnetic_order": "none"}, "notes_on_the_results": {"notes": ["More than 3.5 Å below the face, neighbouring atoms move 0.9 Å against each other as the slab relaxes, so it may no longer be a piece of this crystal. So its figures are unreliable, and none is given as a value.", "The cut breaks 6.3 Bi–Hg (2.95 to 2.99 Å) bonds per nm², besides 3.1 Bi–Hg (3.69 Å) contacts, for the two new faces together.", "The remaining notes are on the crystal's structure and ground state.", "The crystal's relaxation moved far from the starting structure.", "Spin–orbit coupling takes the ground state's density of states at the Fermi level from 0.17 to 0.26 per eV per atom."], "on_the_method": {"known_error": "None applies, since it gives no value."}}, "run_times": {"this_property": ["The learned potential PET-OMat, first guess at the structure, which DFT may not use (12 atoms): 17 s on 4 vCPUs (AMD EPYC).", "The learned potential PET-OMat, screening and relaxations of candidate slabs, 3 runs (at most 112 atoms): from 96 s (1 face) to 12 min (13 faces) on 16 vCPUs, summing to 15 min.", "r²SCAN+rVV10 relaxation in a fixed cell, 6 runs (cell with vacuum): from 3.7 min (24 atoms, 44 k-points, 14 steps) to 10 min (48 atoms, 18 k-points, 20 steps) on 16 vCPUs, summing to 35 min.", "r²SCAN+rVV10 single point, 10 runs: from 55 s (12 atoms, 595 k-points) to 3.2 min (48 atoms, 36 k-points, cell with vacuum) on 16 vCPUs, summing to 15 min.", "Together these used 17 vCPU-hours.", "These runs were for 6 cuts of its faces together."]}}